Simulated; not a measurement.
{"formula": "MgCl2", "space_group": "R-3m", "property": "lattice thermal conductivity", "of": {"temperature_K": 600}, "method": {"name": "the phonons' Boltzmann equation with three-phonon, four-phonon and isotope scattering, and wave-like tunnelling between branches, on forces from r²SCAN+rVV10", "program": "The DFT code, phono3py 4.13 and FourPhonon 1.3, with our own scripts for the force constants", "known_error": "In our test of r²SCAN+rVV10 near 300 K on 14 crystals of layers or chains, and none of molecules, it was typically a factor of 1.4 from the measured value, and mostly too high."}, "notes": ["The conductivity is a mean over directions, for the perfect lattice as it is at 0 K, whether or not that survives to this temperature.", "The force constants were fitted to the forces in 96 randomly displaced supercells, with Born charges found by perturbation theory with r²SCAN.", "Across weak bonds the value is the least sure: in three layered crystals, other random supercells moved it by 11 to 24%, and the ratio of the best direction to the worst by up to 37%.", "The strongest bonds set the cubic forces' share, which says little of a loosely held atom.", "The carriers' medians are weighted by the heat that each mode carries, and that of the free path needn't be the product of the other two. These medians follow whichever modes still carry the heat, so more scattering can raise them.", "The carriers' speed along a direction is only its part that way, and the figures that name no direction are of the mean.", "Branches are counted from the lowest at each wavevector.", "The phonons' mesh has 5,415 wavevectors, and a listed mode's share of the heat is that of all its equivalent wavevectors together. The modes nearest Γ also stand for the longer waves that the mesh misses, so their shares, and those of the lowest frequencies, depend on the mesh. The four-phonon rates are sampled at random, so the lifetime and share of a mode that is scattered mostly that way can be far off.", "Tunnelling between branches is in the conductivity, and is left out of the shares of the heat and of the medians.", "Wavevectors q are in the reciprocal axes of the conventional cell.", "The remaining notes are on the crystal's structure and ground state.", "The gap of a halide in r²SCAN+rVV10 is typically 25 to 35% too narrow, by our tests."], "caution": "Some of these results are doubtful; see the notes after them.", "values": {"conductivity_W_per_m_K": 3.5, "conductivity_by_axis_W_per_m_K": {"a": 4.8, "b": 4.8, "c": 0.7}, "isotopically_pure_conductivity_W_per_m_K": 3.5, "conductivity_in_100_nm_grains_W_per_m_K": 3.0, "conductivity_by_axis_within_one_100_nm_grain_W_per_m_K": {"a": 4.2, "b": 4.2, "c": 0.54}, "frequency_below_which_heat_is_carried_in_100_nm_grains_cm-1": {"50%": 93, "90%": 183}, "percent_of_heat_by_the_lowest_three_branches_in_100_nm_grains": 87, "lattice_thermal_diffusivity_mm2_per_s": 1.9, "isochoric_heat_capacity_MJ_per_m3_K": 1.83, "heat_carriers": {"median_free_path_nm": 7.0, "median_speed_km_per_s": 3.2, "median_lifetime_ps": 1.9, "percent_of_heat_capacity_that_carries_half_the_heat": 4.9}, "heat_carriers_along_the_best_direction": {"median_speed_km_per_s": 2.7, "median_lifetime_ps": 1.8, "percent_of_heat_capacity_that_carries_half_the_heat": 3.1}, "heat_carriers_along_the_worst_direction": {"median_speed_km_per_s": 1.9, "median_lifetime_ps": 7.6, "percent_of_heat_capacity_that_carries_half_the_heat": 0.22}, "frequency_below_which_heat_is_carried_cm-1": {"50%": 84, "90%": 174}, "percent_of_heat_by_frequency_cm-1": {"0 to 25": 8, "25 to 50": 20, "50 to 75": 17, "75 to 100": 13, "100 to 125": 15, "125 to 150": 12, "150 to 175": 6, "175 to 200": 3, "200 to 225": 2, "over 225": 5}, "percent_of_heat_by_branch": {"1": 21, "2": 34, "3": 34, "4": 3, "5": 3, "6": 0, "7 to 9": 4}, "modes_that_carry_the_most_heat": [{"branch": 3, "at": "q = (1/19, 0, 0)", "equivalent_wavevectors": 6, "frequency_cm-1": 32, "speed_km_per_s": 5.6, "lifetime_ps": 19, "percent_of_heat": 2.7}, {"branch": 3, "at": "q = (0, 1/19, 1/5)", "equivalent_wavevectors": 6, "frequency_cm-1": 33, "speed_km_per_s": 5.5, "lifetime_ps": 17, "percent_of_heat": 1.9}, {"branch": 3, "at": "q = (1/19, 0, 1/5)", "equivalent_wavevectors": 6, "frequency_cm-1": 32, "speed_km_per_s": 5.5, "lifetime_ps": 16, "percent_of_heat": 1.8}, {"branch": 2, "at": "q = (1/19, 0, 0)", "equivalent_wavevectors": 6, "frequency_cm-1": 19, "speed_km_per_s": 3.5, "lifetime_ps": 29, "percent_of_heat": 1.6}, {"branch": 3, "at": "q = (0, 0, 1/5)", "equivalent_wavevectors": 2, "frequency_cm-1": 13, "speed_km_per_s": 3.3, "lifetime_ps": 100, "percent_of_heat": 1.1}, {"branch": 2, "at": "q = (0, 1/19, 1/5)", "equivalent_wavevectors": 6, "frequency_cm-1": 19, "speed_km_per_s": 3.3, "lifetime_ps": 25, "percent_of_heat": 1.0}, {"branch": 2, "at": "q = (1/19, 0, 1/5)", "equivalent_wavevectors": 6, "frequency_cm-1": 21, "speed_km_per_s": 3.4, "lifetime_ps": 22, "percent_of_heat": 0.9}, {"branch": 3, "at": "q = (0, 1/19, 2/5)", "equivalent_wavevectors": 6, "frequency_cm-1": 36, "speed_km_per_s": 5.0, "lifetime_ps": 11, "percent_of_heat": 0.8}], "heat_capacity_weighted_anharmonic_linewidth_percent_of_frequency": 5.3, "cubic_forces_at_classical_thermal_displacements_percent_of_harmonic": 29, "four_phonon_percent_of_heat_carrying_phonons_scattering": 16, "tunnelling_percent_of_conductivity": 5}, "structure": {"cell": {"a": 3.624, "c": 17.513}, "sites": [["Mg", "3a", 0, 0, 0], ["Cl", "6c", 0, 0, 0.2553]], "relaxed_in": "r²SCAN+rVV10", "starting_structure": "a calculated one from the Materials Project"}, "ground_state": {"method": "r²SCAN+rVV10", "program": "dft", "energy_above_hull_meV_per_atom": 0, "magnetic_order": "none"}, "notes_on_the_results": {"notes": ["The conductivity would be 21% higher without four-phonon scattering, and 6% lower in the relaxation-time approximation.", "Our own correction for the longest sound waves, which phono3py's mesh samples poorly, gives 5% of the conductivity.", "The grains' walls are taken to scatter every phonon. The conductivity in grains includes 0.18 W/(m K) of tunnelling, which was calculated again with the walls' scattering added to the modes' widths. The values by axis within one grain include tunnelling.", "Tunnelling isn't calculated again for the mean values without four-phonon scattering and with one isotope of each element, but is held at 0.18 W/(m K).", "By the fitted force constants, the lowest optical mode at Γ is 162 cm⁻¹, moving the atoms mostly perpendicular to c, with 100% of its kinetic energy on Cl; and the lowest mode of the waves that double the cell, at q = (0, 0, 3/2), is 29 cm⁻¹, moving the atoms mostly perpendicular to c, with 74% of its kinetic energy on Cl and 26% on Mg. Under 40 cm⁻¹ the fit can be off by tens of cm⁻¹, and can hide a weak instability. A mode can be low because its atoms are heavy, so these shares needn't show which atom is held most loosely.", "At 600 K its phonons are strongly damped. Heat then also shifts their frequencies, which is left out, and can change the value by a third or more.", "A separate calculation of its harmonic spectrum, by frozen waves, found no imaginary mode at its own wavevectors."]}, "run_times": {"this_property": ["Drawing of randomly displaced supercells: 1 s on 4 vCPUs (AMD EPYC).", "r²SCAN+rVV10 single point, 96 runs: from 6 s (21 atoms, 4 k-points) to 19 s (30 atoms, 2×2×2 k-mesh) on 4 vCPUs (AMD EPYC), summing to 18 min.", "r²SCAN+rVV10 single point, 4 runs (30 atoms): from 7 s (12 k-points) to 11 s (18 k-points) on 16 vCPUs (AMD EPYC), summing to 35 s.", "r²SCAN DFPT permittivity and Born charges with their ground state (3 atoms, 196 k-points, further k-points of its own for the field's response): 10 s on 4 vCPUs (AMD EPYC).", "phono3py and FourPhonon, phonon Boltzmann transport with three-phonon scattering and randomly sampled four-phonon processes, after a fit of force constants to given forces (3 atoms, 5,415 three-phonon q-points): 4.0 min on 16 vCPUs (AMD EPYC).", "Together these used 2.4 vCPU-hours."]}}